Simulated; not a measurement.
{"formula": "Ti2Ni2InBi", "space_group": "I-42d", "property": "large polarons", "method": {"name": "r²SCAN, by Fröhlich's model and Feynman's solution of it, from the band masses, the Born charges and the vibrations at Γ", "program": "dft", "known_error": "In our tests on six simple semiconductors and halides, the electrons' coupling lay within 20% of the value that follows from measurements in five (listed by Devreese, arXiv:cond-mat/0004497) and was half of it in CuCl (whose measured phonon we took from memory), and holes, edges of d or f bands and compounds of Pb, Bi or Po weren't tested."}, "notes": ["Spin–orbit coupling is left out. Where an edge is made of the levels of In or Bi, other than s levels, it can change that carrier's mass severalfold, and the other values change with the mass.", "Masses are in electron masses, at the polar phonons' energy from each band edge, and α is the Fröhlich coupling. The model leaves out short-range forces, which can trap a carrier whatever its α.", "Here k is in the reciprocal vectors of the cell that is given.", "The remaining notes are on the crystal's structure and ground state.", "Without spin–orbit coupling, the gap in r²SCAN of a compound of Pb, Bi or Po can be far wider than the real one, as it is in PbTe and Bi₂Te₃."], "caution": "Some of these results are doubtful; see the notes after them.", "structure": {"cell": {"a": 5.971, "c": 11.973}, "sites": [["Ti", "8c", 0, 0, 0.2436], ["Ni", "8d", 0.2489, 0.25, 0.125], ["In", "4a", 0, 0, 0], ["Bi", "4b", 0, 0, 0.5]], "relaxed_in": "r²SCAN", "starting_structure": "a calculated one from the Open Quantum Materials Database"}, "values": {"electron_frohlich_coupling": null, "electron_polaron_binding_meV": null, "electron_polaron_mass_m_e": null, "hole_frohlich_coupling": 0.256, "hole_polaron_binding_meV": 8.6, "hole_polaron_mass_m_e": 1.4, "mean_longitudinal_polar_phonon_meV": 33}, "ground_state": {"method": "r²SCAN", "program": "dft", "energy_above_hull_meV_per_atom": 0, "magnetic_order": "none"}, "notes_on_the_results": {"notes": ["ε∞ is 23.88 and ε₀ is 31.3, and 1/ε∞ − 1/ε₀, as a mean over directions, is 0.00995. The longitudinal polar modes that screen most lie at about 34 meV.", "Electrons, at Γ: the conductivity mass is 0.85, and α uses ⟨√m⟩² = 0.90. Summed over the polar modes, α is 0.19, and with a mean phonon of 33 meV the length √(ħ/2mω) is 11.2 Å. The polaron is bound by 6.4 meV, and its mass is 0.88. By direction and band, the masses run from about 0.63 to 2.3 or more, so one mass stands for them only roughly. None of these numbers for the electrons counts as a value, since in r²SCAN another valley at a point near k = (0.05, 0, 1), or a flat stretch of the band, lies within 0.05 eV of their edge, and the model leaves that out.", "Holes, at Γ: the conductivity mass is 1.3, and α uses ⟨√m⟩² = 1.6, over 3 bands. Summed over the polar modes, α is 0.26, and with a mean phonon of 33 meV the length √(ħ/2mω) is 8.4 Å. The polaron is bound by 8.6 meV, and its mass is 1.4. By direction and band, the masses run from about 0.42 to 8.0 or more, so one mass stands for them only roughly.", "Each band within 0.12 eV of an edge is calculated out to 0.4 Å⁻¹ from it, and interpolated smoothly between the calculated directions. The conductivity mass is from the carriers' mean squared speed in those bands, by Boltzmann's weights. Their kT is set to two fifths of the phonons' energy, so that a parabolic band's current would be carried at that energy.", "For the coupling and the range of masses, a band is taken as a parabola in each direction, which understates α and the polaron's mass where it flattens further out. Where it doesn't reach the phonons' energy, the parabola is fitted where it comes nearest to that, and is rough. In the coupling, a split-off band counts by its Boltzmann factor at 300 K, or is left out if it's over 0.04 eV away and flat in some direction. A polaron's mass is the conductivity mass times the factor that Feynman's whole solution gives for the ellipsoid that best fits its band.", "With so narrow a calculated gap, ε∞ and a light band's mass can be far off, and the polarons' values with them."]}, "run_times": {"this_property": ["r²SCAN DFPT Γ-point phonons, permittivity and Born charges with their ground state (12 atoms, 200 k-points, further k-points of its own for the field's response): 2.5 min on 16 vCPUs (Intel Xeon).", "r²SCAN single point with band energies, 4 runs (12 atoms, 147 k-points): from 23 s (bands at 7 k-points) to 44 s (bands at 49 k-points) on 4 vCPUs (Intel Xeon), summing to 2.1 min.", "r²SCAN single point with band energies (12 atoms, 147 k-points, bands at 169 k-points): 2.0 min on 4 vCPUs (Intel Xeon).", "Together these used 57 vCPU-minutes."]}}